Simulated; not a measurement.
{"material": "amorphous SiO₂/largely crystalline HfO₂ with an oxide layer of 50% Pr and 50% Ti, at 3.6×10¹⁴ cations/cm²", "family": "thinner and thicker dipole layers between amorphous silica and largely crystalline hafnia", "design": {"dopant": "Pr", "codopant": "Ti", "share": 50, "cations": 4}, "added_cations_1e14_per_cm2": {"Pr": 1.81, "Ti": 1.81}, "method": "Learned potentials made this structure. NEP89 quenched the two films, and PET-MAD relaxed them, and then, with every mass set to 25 u, melted the middle of the stack at 5000 K, held it at 3200 K for 4.5 ps, cooled it to 1400 K in 9 ps and then to 100 K, and relaxed it. r²SCAN in our DFT code at 500 eV (PAW, Γ point, dipole correction) then relaxed it for up to 12 steps, towards 0.12 eV/Å. Atoms tagged 0 stayed where the potentials put them, and those tagged 2 moved as one body. The undoped stacks' and crystalline oxides' values were calculated beforehand in our DFT code, with the same PAW files. A threshold shift is the vacuum step of a blank, which is the same stack with a layer of HfO₂, less this stack's. The learned potential is poor for open 4f shells, so it melted La in place of Pr, and only the DFT relaxation tells the two apart. There Pr is trivalent, with its 4f electrons held in the core, so their levels are left out of the gap. The blank's layer has as many cations as this one. What HSE06 adds to the blank is taken from a blank with eight. No cell was tested for whether bonds still join the silica to the hafnia.", "check_against_measurements": "At this dose the method failed its check. With La, Al and Y, mean shifts from the blank were 0.165 V off, where predicting no shift gives 0.166, though the three came out in the measured order. From the stack with no layer, which wasn't the check's zero, they were 0.05 V off. The measured values were interpolated or scaled from other doses, and the other elements and quantities are unchecked at this one. No measured shift was compared for Pr. Measured with Ti alone, in other stacks: about +0.25 V for 1 nm of its oxide (Maeng et al., Applied Physics Letters 96, 082905, 2010).", "limits": "There is no silicon channel, gate metal or fixed charge, and the layer was put at the interface by hand. The potentials have no explicit long-range electrostatics. PET-MAD's energies favour large dipoles more than r²SCAN's do, so it probably exaggerates differences between layers. The slab's free faces can set its gap. The melt's height is fixed by an assumed volume for each oxide, which the added thickness mostly repeats.", "note": "This is one small glass. Its step scatters from glass to glass by 0.6 to 1.2 V, depending on the layer, so only the mean of many is a prediction. A state's shares are as our DFT code divides it among the atoms, and another division would give other shares.", "caution": "Some of these results are doubtful; see the notes after them.", "zero_of_the_shifts": "The blank only adds HfO₂ to HfO₂, which should shift nothing, yet its vacuum step lies 0.21 ± 0.05 V from that of the stack with no layer, for an unknown cause. So the zero of these shifts is unsure by about that much, and those from the blank were mostly more negative than the measured ones.", "threshold_shift_of_all_cells_V": {"mean": -0.266, "standard_error": 0.067, "cells": 128, "mean_from_the_stack_with_no_layer": -0.053}, "r2SCAN": {"vacuum_step_hafnia_less_silica_eV": -1.595, "slab_gap_eV": 3.567, "highest_filled_state_shares": {"O": 0.95, "Si": 0.01, "Hf": 0.04, "Ti": 0.0, "Pr": 0.0}, "lowest_empty_state_shares": {"O": 0.21, "Si": 0.02, "Hf": 0.0, "Ti": 0.76, "Pr": 0.01}, "threshold_shift_V": -0.018, "largest_force_left_eV_per_angstrom": 0.07, "dopants": {"Pr": {"effective_coordination_number": 5.35, "oxygen_bond_angstrom": 2.407, "share_of_its_oxygens_on_Si": 0.62, "share_of_its_oxygens_on_Hf": 0.62}, "Ti": {"effective_coordination_number": 4.45, "oxygen_bond_angstrom": 1.875, "share_of_its_oxygens_on_Si": 0.56, "share_of_its_oxygens_on_Hf": 0.44}}, "Si_O_Si_bridges": 42, "oxygens_on_one_Si": 12, "O_O_bonds": 0}, "structure_from_the_learned_potentials": {"cell_angstrom": [10.5, 10.5, 28.0], "elements": "O O O O O O Si O O O O Si O Si O O O O O O Si Si O O O Si O O Si Si O O Si O O O Si Si O O O Si O Si O Si O O O O O Si Si Si O O Si Si O Si O Si O Si O O O Si O O O Si O Hf Hf O O Hf O Hf Hf O O Hf O O Hf O O O O O Hf Hf Hf O O O O O O Hf O Hf O O O Hf O Hf O Hf Hf Hf O O Hf O O O O O O Hf O O O O O O O O Hf O O O Hf Hf O O Hf Hf O O O O O O Ti O Pr O Ti O Pr", "tags": "01110010100100101010101110010100001011001011010001100111001001001101110112221122112222222111111122212222122211122111112121111222112112212122211111111111111", "positions_angstrom": [[5.513, 0.102, 5.635], [9.665, 0.47, 9.8], [10.236, 6.308, 12.219], [6.316, 7.013, 10.293], [1.048, 9.253, 6.399], [4.401, 6.578, 8.524], [4.346, 3.771, 9.779], [0.268, 1.223, 5.594], [5.87, 1.295, 12.661], [9.171, 1.807, 7.58], [7.974, 6.078, 5.466], [5.302, 2.86, 12.429], [6.774, 4.021, 6.444], [9.333, 6.546, 8.208], [8.152, 0.442, 11.949], [2.059, 8.61, 8.713], [9.301, 8.689, 11.271], [5.366, 3.629, 8.526], [9.412, 6.555, 9.786], [2.837, 3.448, 9.086], [5.152, 7.666, 9.432], [8.251, 4.642, 6.245], [4.544, 5.116, 10.716], [7.867, 6.34, 11.955], [6.4, 4.1, 12.425], [6.03, 10.327, 8.65], [4.247, 4.987, 6.482], [6.268, 0.098, 10.223], [10.263, 1.562, 8.733], [2.484, 8.497, 10.281], [8.074, 7.434, 7.653], [4.642, 2.486, 6.227], [9.298, 1.867, 5.96], [9.106, 3.44, 5.523], [0.122, 0.37, 12.249], [2.879, 0.58, 6.134], [6.599, 0.119, 11.813], [1.327, 6.005, 12.02], [4.71, 0.629, 8.109], [7.489, 8.835, 5.539], [2.392, 0.364, 13.383], [4.408, 0.924, 6.519], [1.865, 7.234, 11.104], [1.707, 0.569, 11.96], [7.22, 0.104, 7.596], [1.292, 6.541, 15.066], [5.75, 8.758, 8.412], [9.016, 5.047, 7.634], [2.831, 7.26, 6.578], [1.948, 2.015, 11.254], [2.089, 9.908, 10.913], [1.318, 0.357, 6.515], [1.547, 7.996, 7.305], [1.644, 3.264, 10.259], [1.806, 5.986, 13.585], [1.521, 4.608, 11.195], [7.268, 7.373, 6.22], [4.265, 6.544, 6.902], [6.245, 9.254, 12.602], [5.257, 3.793, 6.913], [1.049, 0.831, 8.052], [6.277, 8.228, 13.875], [5.643, 7.14, 6.259], [7.098, 10.354, 5.984], [4.693, 2.657, 10.919], [4.085, 8.363, 10.424], [0.276, 7.023, 7.588], [9.465, 10.324, 11.274], [5.657, 6.81, 13.292], [0.256, 2.924, 9.477], [8.124, 0.929, 5.322], [9.136, 7.068, 11.274], [2.14, 1.944, 18.416], [0.427, 1.885, 22.247], [0.428, 7.14, 22.245], [5.68, 3.038, 22.669], [2.182, 9.945, 19.07], [5.636, 3.252, 17.484], [9.181, 8.289, 22.67], [9.178, 9.725, 21.141], [0.229, 0.98, 18.59], [0.057, 7.699, 17.476], [2.172, 8.287, 22.671], [7.427, 7.141, 22.25], [7.427, 0.636, 20.661], [3.927, 0.635, 20.659], [2.178, 4.474, 21.148], [5.678, 8.289, 22.678], [9.178, 5.847, 22.619], [5.773, 9.909, 18.905], [4.154, 1.983, 16.811], [2.227, 4.665, 19.022], [5.904, 8.815, 17.124], [2.025, 8.695, 17.329], [8.925, 3.425, 17.107], [4.01, 4.534, 17.038], [7.431, 3.362, 20.854], [3.928, 5.887, 20.663], [0.431, 5.878, 20.666], [7.749, 7.877, 14.509], [0.429, 3.352, 20.856], [3.927, 7.138, 22.25], [5.675, 0.598, 22.615], [2.176, 9.722, 21.14], [5.428, 8.898, 15.092], [0.428, 8.602, 20.847], [2.18, 5.845, 22.62], [5.679, 4.478, 21.144], [9.244, 10.092, 19.0], [3.857, 0.728, 18.527], [7.55, 9.927, 16.89], [5.677, 9.726, 21.146], [9.181, 4.476, 21.148], [7.246, 6.02, 18.472], [9.835, 1.584, 16.618], [3.901, 9.702, 17.09], [2.248, 3.374, 16.916], [2.36, 7.123, 18.505], [2.176, 3.034, 22.677], [5.383, 7.151, 18.202], [3.928, 3.36, 20.859], [7.237, 2.145, 16.964], [0.368, 3.825, 17.617], [3.887, 5.839, 18.585], [0.973, 10.359, 16.904], [9.176, 0.595, 22.614], [3.928, 8.609, 20.861], [0.427, 0.628, 20.662], [9.226, 3.874, 15.228], [9.116, 5.202, 18.744], [7.426, 5.888, 20.666], [1.793, 2.125, 15.433], [9.133, 8.429, 16.045], [9.178, 3.037, 22.674], [5.676, 5.847, 22.618], [7.167, 4.69, 16.971], [7.428, 1.892, 22.243], [0.6, 5.804, 18.308], [7.427, 8.609, 20.859], [2.176, 0.593, 22.612], [3.927, 1.888, 22.244], [7.516, 0.757, 18.505], [7.654, 7.453, 17.182], [10.157, 6.859, 15.016], [5.673, 4.689, 19.054], [9.06, 2.161, 18.897], [2.098, 7.888, 15.491], [5.597, 1.92, 18.936], [0.38, 0.797, 15.436], [9.845, 9.896, 14.914], [8.313, 5.471, 14.152], [1.548, 5.46, 16.284], [5.964, 5.868, 11.71], [4.347, 2.934, 13.704], [4.089, 0.884, 14.671]]}, "structure_after_r2SCAN": {"cell_angstrom": [10.5, 10.5, 28.0], "elements": "O O O O O O Si O O O O Si O Si O O O O O O Si Si O O O Si O O Si Si O O Si O O O Si Si O O O Si O Si O Si O O O O O Si Si Si O O Si Si O Si O Si O Si O O O Si O O O Si O Hf Hf O O Hf O Hf Hf O O Hf O O Hf O O O O O Hf Hf Hf O O O O O O Hf O Hf O O O Hf O Hf O Hf Hf Hf O O Hf O O O O O O Hf O O O O O O O O Hf O O O Hf Hf O O Hf Hf O O O O O O Ti O Pr O Ti O Pr", "tags": "01110010100100101010101110010100001011001011010001100111001001001101110112221122112222222111111122212222122211122111112121111222112112212122211111111111111", "positions_angstrom": [[5.513, 0.102, 5.635], [9.628, 0.431, 9.725], [10.284, 6.346, 12.172], [6.345, 6.968, 10.248], [1.048, 9.253, 6.399], [4.401, 6.578, 8.524], [4.348, 3.752, 9.774], [0.268, 1.223, 5.594], [5.847, 1.234, 12.641], [9.171, 1.807, 7.58], [7.974, 6.078, 5.466], [5.355, 2.847, 12.402], [6.774, 4.021, 6.444], [9.333, 6.546, 8.208], [8.163, 0.513, 11.904], [2.059, 8.61, 8.713], [9.28, 8.706, 11.247], [5.366, 3.629, 8.526], [9.423, 6.549, 9.778], [2.837, 3.448, 9.086], [5.172, 7.654, 9.425], [8.251, 4.642, 6.245], [4.549, 5.093, 10.717], [7.899, 6.328, 11.925], [6.483, 4.059, 12.363], [6.03, 10.327, 8.65], [4.247, 4.987, 6.482], [6.275, 0.155, 10.192], [10.263, 1.562, 8.733], [2.521, 8.49, 10.257], [8.074, 7.434, 7.653], [4.642, 2.486, 6.227], [9.298, 1.867, 5.96], [9.106, 3.44, 5.523], [0.094, 0.442, 12.135], [2.879, 0.58, 6.134], [6.632, 0.119, 11.759], [1.352, 5.991, 11.913], [4.71, 0.629, 8.109], [7.489, 8.835, 5.539], [2.199, 0.344, 13.435], [4.408, 0.924, 6.519], [1.892, 7.193, 10.983], [1.684, 0.56, 11.932], [7.22, 0.104, 7.596], [1.423, 6.57, 14.858], [5.75, 8.758, 8.412], [9.016, 5.047, 7.634], [2.831, 7.26, 6.578], [2.01, 1.993, 11.241], [2.133, 9.874, 10.953], [1.318, 0.357, 6.515], [1.547, 7.996, 7.305], [1.656, 3.232, 10.246], [1.932, 5.957, 13.421], [1.501, 4.578, 11.141], [7.268, 7.373, 6.22], [4.265, 6.544, 6.902], [6.378, 9.171, 12.402], [5.257, 3.793, 6.913], [1.049, 0.831, 8.052], [6.373, 8.213, 13.717], [5.643, 7.14, 6.259], [7.098, 10.354, 5.984], [4.727, 2.638, 10.901], [4.121, 8.367, 10.424], [0.276, 7.023, 7.588], [9.438, 10.336, 11.213], [5.698, 6.789, 13.225], [0.249, 2.894, 9.507], [8.124, 0.929, 5.322], [9.157, 7.081, 11.255], [2.41, 1.964, 18.112], [0.702, 1.896, 21.887], [0.703, 7.151, 21.886], [5.955, 3.049, 22.309], [2.444, 9.97, 18.732], [5.903, 3.292, 17.102], [9.456, 8.3, 22.31], [9.453, 9.736, 20.782], [0.488, 1.036, 18.215], [0.332, 7.741, 17.238], [2.447, 8.298, 22.312], [7.702, 7.152, 21.89], [7.702, 0.646, 20.301], [4.202, 0.646, 20.299], [2.453, 4.485, 20.789], [5.953, 8.3, 22.318], [9.453, 5.858, 22.259], [6.015, 9.927, 18.578], [4.405, 2.024, 16.508], [2.513, 4.669, 18.675], [6.148, 8.869, 16.832], [2.261, 8.714, 17.049], [9.231, 3.439, 16.724], [4.284, 4.583, 16.674], [7.706, 3.373, 20.494], [4.202, 5.898, 20.304], [0.706, 5.889, 20.306], [7.808, 7.867, 14.432], [0.704, 3.363, 20.496], [4.202, 7.149, 21.89], [5.95, 0.608, 22.256], [2.451, 9.734, 20.78], [5.516, 8.998, 14.841], [0.702, 8.613, 20.487], [2.455, 5.856, 22.26], [5.954, 4.489, 20.784], [9.519, 10.118, 18.61], [4.109, 0.777, 18.204], [7.751, 10.017, 16.528], [5.952, 9.737, 20.786], [9.456, 4.487, 20.788], [7.518, 6.036, 18.131], [10.086, 1.584, 16.263], [4.124, 9.786, 16.767], [2.512, 3.42, 16.614], [2.634, 7.14, 18.203], [2.45, 3.045, 22.317], [5.627, 7.136, 17.757], [4.203, 3.372, 20.5], [7.513, 2.222, 16.599], [0.637, 3.791, 17.353], [4.155, 5.86, 18.226], [1.258, 10.388, 16.55], [9.451, 0.606, 22.254], [4.203, 8.62, 20.501], [0.702, 0.639, 20.302], [9.592, 3.903, 14.89], [9.368, 5.204, 18.39], [7.701, 5.899, 20.306], [2.026, 2.153, 15.211], [9.372, 8.48, 15.858], [9.453, 3.048, 22.314], [5.951, 5.858, 22.258], [7.453, 4.804, 16.514], [7.703, 1.902, 21.883], [0.86, 5.811, 18.018], [7.702, 8.62, 20.499], [2.451, 0.604, 22.252], [4.202, 1.898, 21.885], [7.786, 0.818, 18.144], [7.967, 7.624, 17.119], [10.279, 6.856, 14.856], [5.955, 4.697, 18.683], [9.309, 2.186, 18.548], [2.247, 7.925, 15.2], [5.888, 1.958, 18.566], [0.64, 0.762, 15.053], [10.043, 9.872, 14.643], [8.347, 5.477, 14.083], [1.755, 5.5, 16.057], [5.999, 5.828, 11.663], [4.435, 2.952, 13.688], [4.134, 0.808, 14.53]]}, "notes_on_the_results": {"known_limit": "Where our DFT code holds a lanthanide's 4f shell in the core, it uses pslibrary's PAW files with an added f projector. That projector was set by agreement with VASP, so a repeat in VASP isn't wholly independent. "}, "run_times": ["melt and quench of 2 cells with the learned potential PET-MAD, 64 runs (155 atoms): 2,982 to 7,378 s each on 4 vCPUs (AMD EPYC, Intel Xeon).", "r²SCAN relaxation in our DFT code, 128 runs (155 atoms): 131 to 1,157 s each on 16 vCPUs (AMD EPYC, Intel Xeon).", "HSE06 single point in our DFT code, 4 runs (155 atoms): 582 to 663 s each on 16 vCPUs (AMD EPYC)."]}